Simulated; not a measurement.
{"what": "The passage of one Nb atom through monolayer 1H-TaS₂ with one S vacancy in the upper face.", "series": ["Metals through monolayer 1H-TaS₂ with one S vacancy in the upper face (the metal changes)", "Nb through openings in monolayer 1H-TaS₂ (the opening changes)", "Nb through sheets with one chalcogen vacancy in the upper face (the sheet changes)"], "method": "Plane-wave PAW DFT in our DFT code, with a smooth cutoff about 330 eV, Gaussian smearing of 0.1 eV, a dipole correction and a search for lower electronic states at each minimum and top. Structures, and every value that names no other method, are from rev-vdW-DF2 on a shifted 2×2 k-mesh, at its own lattice constant. The values of r²SCAN+rVV10, RPBE are single points at those structures, and not their own minima or saddles. RPBE has no dispersion. In our tests r²SCAN+rVV10 made cells of this sheet magnetic with no guest, which is probably false and makes that method's values noisy. Each value under energies includes the change that rev-vdW-DF2 gave on a shifted 4×4 k-mesh. The periodic cell is neutral, with one guest, and the sheet free-standing, with no substrate, metal film or field. Energies are static, with no zero-point or thermal terms, and with collinear spin and no spin–orbit coupling.", "search": "The learned potential PET-MAD-S 1.6 proposed the structures: it dropped the atom on up to ten spots of each face (or of one, where they're alike) and put it at 16 random places in the sheet, all within 2.5 Å of the defect's middle, and relaxed 14 ways through, of which 3 had their minima relaxed in DFT. The minima and tops given here were then relaxed in rev-vdW-DF2, with every atom free and the cell fixed, the tops by a climbing elastic band. The atom was also dropped into the widest channel, and straight over the potential's best landing, in rev-vdW-DF2 itself. The path is the lowest over all those hops, which may be joined through copies by symmetry. Hops that looked far lower than the highest weren't climbed. No path was tried on which the atom stays behind in place of one of the sheet's, so a lower route may exist.", "lab_check": "The barriers are unchecked, as we found no measured one for a metal's passage through a known opening. Against related measurements, mostly on supported sheets or bulk crystals, r²SCAN+rVV10 missed two of our marks. Taking a top under the free atom's energy plus 0.3 eV as passable, it gave 4 of 5 reported outcomes (3 of them inferred with DFT's help), but not the only one that was blocked, Au at bilayer silica. For K on graphene it gave a binding 46% (0.46 eV) stronger, and a height just over 7% lower, than those on graphite, against marks of 25% and 7%. It met our marks on 6 bond lengths in graphene's holes (1.2% off on average; 4 are EXAFS fits of N-doped carbon powders) and on adatoms' sites and magnetism (5 of 6 right, but not Co's site).", "known_errors": "The search can miss a lower path or minimum. A second one, with other random starts and twice the effort, moved 5 of 58 random cases' barriers by over 0.1 eV: one down by 0.4 eV (53%), and four up by 8 to 14%. Another learned potential led DFT to a barrier over 0.1 eV lower in 2 of 27 (by 4 to 5%), and to such a deeper minimum in 1 of 28 (by 7% of its binding). Cells about twice as large moved 10 barriers by 0.05 eV on average (1.5% of their mean, but 45% of the smallest), and their binding energies by up to 7%, though the cases that depend most on the k-mesh weren't among them. In 4 cases VASP, on the same structures, differed by up to 0.02 eV in the barrier (at most 8%) and up to 0.13 eV in the binding energy (29% of that one).", "definitions": "A minimum counts if the guest has pulled none of the sheet's atoms from its place and lies within 3.3 Å of the defect's axis, or else only where no other was found. A landing is the lowest such one that an atom dropped from that side relaxed into, which can lie within the sheet, or at which the proposed paths stopped at over 2.1 Å from the middle on that side, if the way from there has the same top. A barrier is the path's top over that landing, so it leaves out the energy to get away again afterwards. The binding energy is the free atom's and the empty sheet's, less that of the deepest minimum that counts, which needn't lie on the path. A height is over the sheet's middle plane, as that lies about the atom. The solid metal is bcc Nb.", "empty_sheet": {"cell": "Ta16S31", "unstrained_lattice_constant_A": 3.325, "faces_are_alike": false, "widest_straight_channel_radius_to_the_nuclei_A": 1.9, "cell_moment_muB": {"rev-vdW-DF2": 0.0, "r²SCAN+rVV10": 0.07, "RPBE": 0.0}, "work_function_of_the_upper_face_eV": 5.92, "about": "This is the lowest form that was found from starts near the plain cut. One whose atoms have hopped to other sites could be lower.", "largest_move_as_the_opening_relaxed_A": 0.66}, "free_atom_moment_muB": {"rev-vdW-DF2": 5.0, "r²SCAN+rVV10": 5.0, "RPBE": 5.0}, "outcome": "On the way from below the atom meets a trap, out of which it has to climb about 2.3 eV in rev-vdW-DF2, more than the barrier from that side.", "energies": {"barrier_from_above_eV": {"rev-vdW-DF2": 2.16, "r²SCAN+rVV10": 2.21, "RPBE": 2.26}, "barrier_from_below_eV": {"rev-vdW-DF2": 2.04, "r²SCAN+rVV10": 2.21, "RPBE": 2.08}, "binding_energy_eV": {"rev-vdW-DF2": 6.49, "r²SCAN+rVV10": 5.96, "RPBE": 5.4}, "top_over_the_free_atom_eV": {"rev-vdW-DF2": -4.23, "r²SCAN+rVV10": -3.45, "RPBE": -3.2}, "top_over_the_deepest_minimum_eV": {"rev-vdW-DF2": 2.26, "r²SCAN+rVV10": 2.5, "RPBE": 2.2}, "deepest_minimum_over_the_solid_metal_eV": {"rev-vdW-DF2": 0.86}, "top_over_the_solid_metal_eV": {"rev-vdW-DF2": 3.12}, "deepest_minimum_over_an_adatom_on_the_perfect_sheet_eV": {"rev-vdW-DF2": 0.39, "r²SCAN+rVV10": -0.02, "RPBE": 0.41}, "top_over_an_adatom_on_the_perfect_sheet_eV": {"rev-vdW-DF2": 2.65, "r²SCAN+rVV10": 2.48, "RPBE": 2.61}}, "agreement": {"barrier_from_above": "The 3 functionals span 0.10 eV (5% of rev-vdW-DF2's value), and agree on the sign.", "binding_energy": "The 3 functionals span 1.09 eV (17% of rev-vdW-DF2's value), and agree on the sign.", "top_over_the_free_atom": "The 3 functionals span 1.03 eV (24% of rev-vdW-DF2's value), and agree on the sign."}, "rates": {"about": "log₁₀ of the passages a second of an atom at the upper landing, by Arrhenius's law with an assumed, and not calculated, attempt frequency of 10¹³ per second. It leaves out getting away on the far side, and the atom's leaving by easier ways.", "at_100_C": {"rev-vdW-DF2": -16.2, "r²SCAN+rVV10": -16.8, "RPBE": -17.5, "spread_in_decades": 1.4}, "at_400_C": {"rev-vdW-DF2": -3.2, "r²SCAN+rVV10": -3.5, "RPBE": -3.9, "spread_in_decades": 0.7}}, "landing_from_above": {"height_A": 2.04, "nearest_neighbours_A": {"S": [2.4, 2.4], "Ta": [2.67, 2.67, 3.33]}, "guest_hirshfeld_moment_muB": 0.0, "guest_bader_charge_e": 0.72, "largest_move_of_a_sheet_atom_A": 0.88, "cell_moment_muB": {"rev-vdW-DF2": 0.0, "r²SCAN+rVV10": 1.91, "RPBE": 0.0}, "work_function_of_the_upper_face_eV": 5.47}, "landing_from_below": {"height_A": -2.24, "nearest_neighbours_A": {"S": [2.3, 2.34, 2.34], "Ta": [2.88, 2.88, 3.15]}, "guest_hirshfeld_moment_muB": 0.0, "guest_bader_charge_e": 1.13, "largest_move_of_a_sheet_atom_A": 0.26, "cell_moment_muB": {"rev-vdW-DF2": 0.0, "r²SCAN+rVV10": 1.1, "RPBE": 0.0}, "work_function_of_the_upper_face_eV": 5.84}, "deepest_minimum": {"height_A": 1.51, "nearest_neighbours_A": {"S": [2.44, 2.45, 2.57], "Ta": [2.7, 2.71, 3.29]}, "guest_hirshfeld_moment_muB": 0.0, "guest_bader_charge_e": 0.97, "largest_move_of_a_sheet_atom_A": 0.35, "cell_moment_muB": {"rev-vdW-DF2": 0.0, "r²SCAN+rVV10": 2.78, "RPBE": 0.0}, "work_function_of_the_upper_face_eV": 5.54}, "top_of_the_path": {"height_A": 0.47, "nearest_neighbours_A": {"S": [2.39, 2.58, 2.6, 2.66], "Ta": [2.67, 2.69, 2.96, 3.19]}, "guest_hirshfeld_moment_muB": 0.0, "guest_bader_charge_e": 0.92, "sheet_bonds_opened": ["S–Ta from 2.38 to 4.16 Å", "S–Ta from 2.51 to 4.41 Å"], "sheet_bonds_made": ["S–Ta from 3.92 to 2.43 Å"], "largest_move_of_a_sheet_atom_A": 1.61, "cell_moment_muB": {"rev-vdW-DF2": 0.0, "r²SCAN+rVV10": 0.45, "RPBE": 0.0}, "work_function_of_the_upper_face_eV": 5.68, "energy_of_bending_the_sheet_alone_eV": 3.78}, "path": {"about": "From above to below, in rev-vdW-DF2, without the finer mesh. Energies count from the landing from above, and the images' include the smearing's entropy.", "steps": [{"minimum_eV": 0.0, "height_A": 2.04, "nearest_neighbours_A": {"S": [2.4, 2.4], "Ta": [2.67, 2.67, 3.33]}}, {"hop": "not climbed, as it looked far lower than the highest"}, {"minimum_eV": -0.09, "height_A": 1.51, "nearest_neighbours_A": {"S": [2.44, 2.45, 2.57], "Ta": [2.7, 2.71, 3.29]}}, {"hop": "climbed", "top_eV": 2.18, "images_height_A": [1.51, 1.42, 1.45, 1.05, 0.8, 0.47, 0.04, -0.15, -0.73], "images_eV": [-0.08, 0.46, 0.8, 2.1, 1.89, 2.19, 1.65, 1.41, 0.99], "images_cell_moment_muB": [0, 0, 0, 0, 0, 0, 0, 0, 0], "its_dips_relaxed": [{"minimum_eV": 1.77, "height_A": 0.76, "nearest_neighbours_A": {"S": [2.4, 2.45, 2.49, 2.55, 2.59], "Ta": [2.77, 2.81, 3.02, 3.28]}}]}, {"minimum_eV": 0.97, "height_A": -0.73, "nearest_neighbours_A": {"S": [2.29, 2.32, 2.42, 2.46], "Ta": [2.75, 2.98, 3.2, 3.3]}}, {"hop": "climbed", "top_eV": 1.22, "images_height_A": [-0.73, -0.99, -0.93, -0.92, -0.73], "images_eV": [0.99, 1.09, 1.23, 0.96, 0.81], "images_cell_moment_muB": [0, 0, 0, 0, 0]}, {"minimum_eV": 0.79, "height_A": -0.73, "nearest_neighbours_A": {"S": [2.35, 2.42, 2.43, 2.48], "Ta": [2.67, 3.06, 3.26, 3.29]}}, {"hop": "climbed", "top_eV": 1.45, "images_height_A": [-0.73, -0.87, -0.98, -1.1, -1.46, -1.57, -1.57, -1.61, -1.64], "images_eV": [0.81, 0.89, 0.91, 1.01, 1.46, 1.27, 0.55, -0.02, -0.09], "images_cell_moment_muB": [0, 0, 0, 0, 0, 0, 0, 0, 0]}, {"minimum_eV": -0.09, "height_A": -1.64, "nearest_neighbours_A": {"S": [2.43, 2.47, 2.58], "Ta": [2.68, 2.72, 3.29, 3.54]}}, {"hop": "climbed", "top_eV": 0.18, "images_height_A": [-1.64, -1.75, -1.88, -2.17, -2.24], "images_eV": [-0.09, 0.05, 0.2, 0.16, 0.15], "images_cell_moment_muB": [0, 0, 0, 0, 0]}, {"minimum_eV": 0.11, "height_A": -2.24, "nearest_neighbours_A": {"S": [2.3, 2.34, 2.34], "Ta": [2.88, 2.88, 3.15]}}], "crosses_this_far_from_the_axis_A": 1.4, "higher_paths_tops_eV": [2.26, 2.36]}, "structures": {"about": "Cartesian positions in Å, from rev-vdW-DF2, of the guest and of 24 of the sheet's atoms about its way.", "cell": [[13.302, 0.0, 0.0], [-6.651, 11.52, 0.0], [0.0, 0.0, 17.0]], "empty": ["Ta -1.92 1.11 -0.05", "S 0.00 0.00 -0.91", "Ta -3.37 3.79 0.00", "S -1.64 2.89 1.57", "S -1.68 2.93 -1.62", "Ta 1.60 -4.81 0.00", "Ta 0.00 -2.22 -0.06", "S 1.67 -2.86 1.57", "S 1.70 -2.92 -1.63", "Ta 1.93 1.11 -0.06", "S 3.31 -0.02 1.57", "S 3.38 -0.01 -1.63", "Ta 0.00 3.83 -0.02", "S 1.64 2.88 1.57", "S 1.68 2.93 -1.63", "Ta 3.33 -1.92 -0.02", "S -4.97 -2.87 1.56", "Ta -4.97 1.02 0.00", "S -3.32 -0.02 1.57", "S -3.37 -0.01 -1.62", "Ta -1.61 -4.81 0.00", "Ta -3.32 -1.92 -0.02", "S -1.67 -2.86 1.57", "S -1.70 -2.92 -1.63"], "landing_from_above": ["Nb -0.99 -0.57 1.95", "Ta -1.58 0.92 -0.19", "S 0.04 0.02 -1.79", "Ta -3.29 3.80 0.06", "S -1.57 2.74 1.54", "S -1.69 2.95 -1.61", "Ta 1.65 -4.75 0.06", "Ta 0.01 -1.83 -0.19", "S 1.59 -2.73 1.54", "S 1.71 -2.94 -1.61", "Ta 1.66 0.95 -0.13", "S 3.23 0.01 1.53", "S 3.35 0.02 -1.62", "Ta 0.02 3.78 -0.04", "S 1.63 2.79 1.53", "S 1.69 2.89 -1.62", "Ta 3.29 -1.87 -0.04", "S -4.96 -2.86 1.61", "Ta -5.01 0.96 0.02", "S -3.28 0.04 1.60", "S -3.35 -0.02 -1.58", "Ta -1.67 -4.82 0.03", "Ta -3.34 -1.93 0.02", "S -1.60 -2.86 1.61", "S -1.69 -2.89 -1.57"], "landing_from_below": ["Nb -1.38 -0.80 -2.22", "Ta -1.92 1.01 -0.04", "S 0.19 0.11 -0.81", "Ta -3.29 3.81 -0.04", "S -1.62 2.83 1.56", "S -1.64 2.85 -1.65", "Ta 1.65 -4.75 -0.04", "Ta -0.08 -2.17 -0.04", "S 1.64 -2.82 1.56", "S 1.65 -2.85 -1.65", "Ta 2.01 1.16 0.18", "S 3.41 -0.07 1.67", "S 3.37 0.03 -1.53", "Ta -0.02 3.82 -0.01", "S 1.65 2.98 1.67", "S 1.71 2.90 -1.53", "Ta 3.29 -1.93 -0.01", "S -4.98 -2.88 1.53", "Ta -5.03 0.99 -0.01", "S -3.35 -0.04 1.54", "S -3.52 0.01 -1.73", "Ta -1.65 -4.85 -0.01", "Ta -3.40 -1.96 -0.10", "S -1.71 -2.88 1.54", "S -1.75 -3.06 -1.73"], "deepest_minimum": ["Nb 0.01 1.01 1.49", "Ta -1.93 1.22 -0.38", "S 0.00 -0.11 -0.82", "Ta -3.37 3.86 -0.01", "S -1.61 2.85 1.53", "S -1.69 3.08 -1.77", "Ta 1.62 -4.86 0.07", "Ta 0.01 -2.27 0.14", "S 1.73 -2.89 1.68", "S 1.67 -2.94 -1.52", "Ta 1.93 1.23 -0.40", "S 3.12 0.03 1.48", "S 3.43 -0.12 -1.71", "Ta 0.00 3.90 -0.09", "S 1.61 2.86 1.52", "S 1.69 3.09 -1.79", "Ta 3.34 -1.92 0.01", "S -4.98 -2.88 1.57", "Ta -4.96 0.97 0.00", "S -3.14 0.02 1.48", "S -3.43 -0.12 -1.71", "Ta -1.61 -4.85 0.07", "Ta -3.33 -1.93 0.00", "S -1.72 -2.88 1.68", "S -1.67 -2.93 -1.52"], "top_of_the_path": ["Nb -1.13 -0.17 0.68", "Ta -2.53 2.06 1.10", "S 0.12 -0.01 -1.35", "Ta -3.73 4.01 -0.75", "S -1.08 2.91 2.59", "S -1.64 2.98 -0.96", "Ta 1.60 -4.86 -0.30", "Ta -0.05 -2.28 -0.57", "S 1.63 -2.90 1.23", "S 1.84 -2.91 -1.90", "Ta 1.79 0.98 0.15", "S 3.34 -0.15 1.57", "S 3.31 0.02 -1.58", "Ta 0.13 3.82 0.45", "S 1.87 2.78 1.80", "S 1.59 2.87 -1.36", "Ta 3.40 -1.96 -0.16", "S -4.97 -2.90 1.59", "Ta -5.14 0.82 -0.07", "S -3.46 -0.08 1.83", "S -2.95 0.24 -1.10", "Ta -1.68 -4.80 -0.07", "Ta -3.38 -1.96 -0.01", "S -1.50 -2.69 1.45", "S -1.88 -3.02 -1.84"]}, "run_times": ["relaxation with rev-vdW-DF2 in our DFT code (3 atoms): 9 s on 8 vCPUs (AMD EPYC).", "starting structures, relaxed by the learned potential PET-MAD-S 1.6 (47 atoms): 53 s on 4 vCPUs (AMD EPYC).", "rev-vdW-DF2 relaxations in our DFT code, with searches for lower electronic states, 36 runs (47 to 48 atoms): 70 to 500 s each on 16 vCPUs (AMD EPYC, Intel Xeon).", "a search for resting places and paths, by the learned potential PET-MAD-S 1.6 (48 atoms): 892 s on 8 vCPUs (Intel Xeon).", "rev-vdW-DF2 climbing elastic band in our DFT code, with a search for lower electronic states at its top, 10 runs (48 atoms): 267 to 1,791 s each on 16 vCPUs (AMD EPYC, Intel Xeon).", "single points in our DFT code, with searches for lower electronic states, by rev-vdW-DF2, r²SCAN+rVV10, RPBE, 6 runs (1 to 48 atoms): 132 to 2,156 s each on 16 vCPUs (AMD EPYC, Intel Xeon).", "single points in our DFT code, with searches for lower electronic states, by rev-vdW-DF2 (47 atoms): 118 s on 16 vCPUs (AMD EPYC).", "rev-vdW-DF2 relaxation of the solid metal in our DFT code (1 atoms): 31 s on 8 vCPUs (Intel Xeon)."]}